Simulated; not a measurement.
{"formula": "Cs3Sm3PuS8", "space_group": "R-3m", "property": "relaxed structure and formation energy", "method": {"name": "r²SCAN+rVV10", "program": "our DFT code", "known_error": "On compounds of Pa to Cm in our tests, with or without rVV10, it missed over 50 measured formation enthalpies by 0.07 to 0.08 eV per atom and 147 volumes by 2.2% on average."}, "notes": ["A learned potential took the relaxation's first steps, and DFT finished it. No distortion of lower symmetry was looked for, except any that an order of spins or orbitals brings, so the crystal may be unstable against one.", "The values with spin–orbit coupling rest on a further run, with no atom moved and the spins started along c. All the others leave it out.", "The hull is built from a list of measured and predicted phases of these elements, in the same method. Most of those were relaxed by a learned potential and then loosely by DFT, which in a few left the potential's cell as it was.", "The density takes Pu's mass number as 244.", "A label such as S1 counts that element's sites, in the structure's order.", "Our list of phases has no other structure of this formula, so none was compared.", "Sm is calculated as trivalent, with its 4f electrons held in the core, so their moment and levels are left out. Its PAW file is pslibrary's, regenerated with an added f projector that was set by agreement with VASP.", "Holding 4f in the core leaves false steps in formation energy from one lanthanide to the next. The energy above the hull mostly cancels these steps. A frozen 4f shell overstates the lanthanides' contraction. In our r²SCAN tests against measured cells, insulators' volumes were typically 2% too large with Pr or Nd and 1 to 2% too small with Dy to Tm, against 0.5% too large with Y, La or Lu. Sm's empty 4f level may really lie below the conduction band, and narrow the gap.", "A partly filled 5f shell has several states in r²SCAN, and a calculation can end in one that is up to 0.1 eV per atom above the lowest, with another gap and another ranking of the magnetic orders.", "The moments on plutonium are the spins alone, without the orbital moment, which opposes the spin and is usually as large or larger. The real moments on plutonium, and their order, may be quite different, or they may vanish. With five 5f electrons plutonium's real moment is about 1 μB at most, and with six it is zero, so a larger spin here doesn't mean a larger real moment.", "Plutonium has no stable isotope, so this crystal is radioactive.", "The formation energy isn't corrected for spin–orbit coupling.", "Its values with spin–orbit coupling are our DFT code's without it, plus the changes that VASP finds in r²SCAN, since our DFT code can't add it with our PAW files that hold 4f electrons in the core.", "r²SCAN+rVV10 can choose the wrong magnetic order, or give one to a crystal that really has none."], "caution": "Some of these results are doubtful; see the notes after them.", "values": {"formation_energy_eV_per_atom": -2.08, "energy_above_hull_meV_per_atom": 14, "band_gap_eV": 0.84, "gap_is_direct": false, "least_direct_gap_eV": 0.97, "density_g_per_cm3": 4.74, "volume_Å3_per_atom": 31.54, "magnetic_order_without_4f_moments": "ferromagnetic", "kind_of_order_is_decided_in_this_method": false, "net_moment_without_4f_moments_μB_per_formula_unit": 4.0, "band_gap_with_spin_orbit_eV": 0.89, "dimensions_of_bonding": 3, "is_polar": false, "nearest_neighbours_Å": {"Pu–S": 2.71, "Sm–S": 2.8, "Cs–S": 3.49}, "neighbours": {"Cs": "6 S (2 at 3.49 and 4 at 3.50 Å)", "Sm": "6 S (2 at 2.80 and 4 at 2.81 Å) [SmS₆ octahedron, angles 83 to 97°]", "Pu": "6 S at 2.71 Å [PuS₆ octahedron, angles 86 to 94°]", "S1": "3 Sm at 2.80 Å and 3 Cs at 3.49 Å", "S2": "1 Pu at 2.71 Å, 2 Sm at 2.81 Å and 2 Cs at 3.50 Å"}, "lowest_mixture_of_other_formulas": [{"formula": "CsSmS2", "space_group": "P6_3/mmc", "share_of_atoms": 0.765, "formation_energy_eV_per_atom": -2.157, "structure_is_by_analogy": true}, {"formula": "Pu3S5", "space_group": "Pnma", "share_of_atoms": 0.132, "formation_energy_eV_per_atom": -2.043, "structure_is_by_analogy": true}, {"formula": "CsPu2S6", "space_group": "Immm", "share_of_atoms": 0.078, "formation_energy_eV_per_atom": -1.545, "structure_is_by_analogy": true}, {"formula": "Sm10S19", "space_group": "P4_2/n", "share_of_atoms": 0.025, "formation_energy_eV_per_atom": -2.143, "structure_is_from": "the Materials Project"}], "energy_above_that_mixture_meV_per_atom": 14}, "structure": {"cell": {"a": 8.191, "c": 24.43}, "sites": [["Cs", "9d", 0.5, 0, 0.5], ["Sm", "9e", 0.5, 0, 0], ["Pu", "3a", 0, 0, 0], ["S", "6c", 0, 0, 0.2717], ["S", "18h", 0.1612, 0.8388, 0.0598]], "relaxed_in": "r²SCAN+rVV10", "before_relaxation": {"source": "a calculated one from the Alexandria database", "space_group": "R-3m", "cell": {"a": 8.272, "c": 24.634}, "sites": [["Cs", "9d", 0.5, 0, 0.5], ["Sm", "9e", 0.5, 0, 0], ["Pu", "3a", 0, 0, 0], ["S", "6c", 0, 0, 0.2722], ["S", "18h", 0.1605, 0.8395, 0.059]]}}, "notes_on_the_results": {"notes": ["Through its 6 S, Sm shares edges with 4 Sm and 2 Pu. Through its 6 S, Pu shares edges with 6 Sm. That count leaves out Cs.", "The formation energy is relative to bcc Cs, rhombohedral Sm, distorted δ-Pu (not its usual form, antiferromagnetic in r²SCAN+rVV10, unlike the real metal) and orthorhombic S₈.", "The relaxed crystal is itself among the listed phases, one from Alexandria.", "The magnetic order is undecided, since the lowest states are too close to rank with confidence.", "The gap depends on the order: in r²SCAN+rVV10 and on the same k-points, another state, with opposed spins and no net moment, has a gap that is 0.12 eV wider.", "The band gap is indirect, from Γ to the zone-boundary point k = (0, 0.5, 1). Both edges of the gap belong to the majority spin. The least direct gap within one spin lies at the zone-boundary point k = (0, 0.5, 1). r²SCAN puts the filled 5f levels of plutonium too high and the empty ones too low, so the real gap may be much wider than r²SCAN's. Here k is in the reciprocal axes of the conventional cell.", "In VASP's r²SCAN, the gap with spin–orbit coupling is 0.93 eV, against 0.88 eV without it."]}, "run_times": {"relaxation_and_ground_state": ["The learned potential PET-OMat, first guess at the structure, which DFT may not use (15 atoms): 9 s on 4 vCPUs (AMD EPYC).", "Our DFT code, r²SCAN+rVV10 single point, 2 runs (15 atoms, spin-polarised): 96 s (50 k-points, light settings) and 5.8 min (25 k-points) on 4 vCPUs (Intel Xeon).", "Our DFT code, r²SCAN+rVV10 single point, 10 runs (spin-polarised): from 45 s (15 atoms, 4×4×4 k-mesh, light settings) to 3.4 min (30 atoms, 32 k-points, light settings) on 16 vCPUs, summing to 20 min.", "Our DFT code, r²SCAN+rVV10 relaxation, 2 runs (spin-polarised): 2.5 min (15 atoms, 50 k-points, 6 steps) and 5.2 min (30 atoms, 24 k-points, 5 steps) on 16 vCPUs (Intel Xeon).", "Our DFT code, r²SCAN+rVV10 single point with band energies, 2 runs (15 atoms, 84 k-points, spin-polarised): 1.8 min (bands at 20 k-points) and 2.8 min (bands at 99 k-points) on 16 vCPUs (Intel Xeon)."]}}